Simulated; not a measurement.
{"formula": "Cs3SbBr7", "space_group": "P4/mbm", "property": "magnetic ground state among collinear orders", "method": {"name": "r²SCAN+rVV10", "program": "dft", "known_error": "On insulators without a U in our tests, it told rightly whether a magnet has a net moment or is an antiferromagnet in 124 of 135, missed measured ordered moments by 0.4 μB on average, and gave an order to 9 of 22 that really have none. Its competing phases and elements may have used any of our builds. Put on one zero, their energies agreed within 0.13 meV per atom in nine of ten, but about one magnetic run in fifty ended in another state."}, "notes": ["The moments are spins alone, and a site's is that within a sphere whose radius is about 0.4 of its atom's shortest bond.", "A label such as Br2 counts that element's sites, in the structure's order.", "The values leave out spin–orbit coupling."], "caution": "Some of these results are doubtful; see the notes after them.", "values": {"magnetic_order": "antiferromagnetic", "kind_of_order_is_decided_in_this_method": true, "net_moment_μB_per_formula_unit": 0.0, "site_moments_μB": {"Sb": [0.12, -0.12], "Br2": [0.09, -0.09], "Br3": [0.06, -0.06]}, "list_of_orders": [{"order": "the ground state's order", "energy_meV_per_magnetic_atom": -7.9}, {"order": "no moments", "energy_meV_per_magnetic_atom": 0}]}, "structure": {"cell": {"a": 10.641, "c": 7.573}, "sites": [["Cs", "2a", 0, 0, 0], ["Cs", "4h", 0.1738, 0.6738, 0.5], ["Sb", "2d", 0, 0.5, 0], ["Br", "2b", 0, 0, 0.5], ["Br", "4g", 0.1776, 0.6776, 0], ["Br", "8k", 0.3774, 0.8774, 0.2575]], "relaxed_in": "r²SCAN+rVV10", "starting_structure": "a calculated one from the Alexandria database"}, "ground_state": {"method": "r²SCAN+rVV10", "program": "dft", "energy_above_hull_meV_per_atom": 60}, "notes_on_the_results": {"notes": ["By their coarse meshes of k-points, the list's energies can be several meV off.", "Spins are parallel out to 2.67 Å, and opposed in all of the Br2–Sb pairs at 4.85 Å and in none of the Br2–Br2 pairs at 5.35 Å.", "This is the lowest state found from six collinear starts. The list's distances and energies, per magnetic atom, are from rougher runs with fewer k-points, on the structure relaxed from parallel spins. With the two compared states relaxed and with the full k-points, this state lies 5.1 meV per magnetic atom below the state without moments. The atoms that count as magnetic here are all of the Sb and 2/7 of the Br.", "The ground state's band edges weren't searched for again with spin–orbit coupling, so its gap with that may be too wide.", "In r²SCAN+rVV10, a gap as narrow as this crystal's is often half the real one, or less.", "By the formula's charges, its Sb has a partly filled s shell, so in the real crystal those ions may split into two valences, and have no moments. In our tests the lowest forms of BaBiO₃, SrBiO₃ and BiO₂ had two Bi sites and no moments."]}}